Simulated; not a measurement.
{"formula": "TaRhAu", "space_group": "Imm2", "property": "plasma frequency and Fermi velocity", "method": {"name": "r²SCAN", "program": "The DFT code and BoltzTraP2 26.3.1", "known_error": "In our tests on 28 metals, its plasma frequencies missed the measured ones by 13% in the median and were mostly too high, most of all in the magnets Fe and FeSn, at 1.7 and 2.6 times the measured."}, "notes": ["BoltzTraP2 interpolated the bands from 711 irreducible k-points. The sums over the Fermi surface are at 300 K, without spin–orbit coupling. The plasma frequency is Drude's, unscreened. All electrons are taken to have one mean free path λ, which isn't calculated. Correlations that make electrons heavier are left out."], "values": {"plasma_frequency_eV": 3.47, "rms_fermi_velocity_1e5_m_per_s": 4.33, "resistivity_times_mean_free_path_1e-16_ohm_m2": 18.8, "lowest_plasma_frequency_eV": 2.56, "highest_plasma_frequency_eV": 4.37, "resistivity_times_mean_free_path_along_best_axis_1e-16_ohm_m2": 10.9, "resistivity_times_mean_free_path_along_worst_axis_1e-16_ohm_m2": 39.5}, "structure": {"cell": {"a": 3.147, "b": 3.586, "c": 8.61}, "sites": [["Ta", "2a", 0, 0, 0], ["Rh", "2a", 0, 0, 0.354], ["Au", "2a", 0, 0, 0.676]], "relaxed_in": "r²SCAN", "starting_structure": "a calculated one from the Alexandria database"}, "ground_state": {"method": "r²SCAN", "program": "dft", "energy_above_hull_meV_per_atom": 0, "magnetic_order": "none"}, "notes_on_the_results": {"notes": ["The plasma frequency is 4.37 eV along b, 3.25 along a and 2.56 along c, with a root mean square of 3.47. On their own k-mesh, these sums have 0.40 states per eV and atom at the Fermi level.", "The resistivity times λ is 10.9 × 10⁻¹⁶ Ω m² along b, 23.6 along a and 39.5 along c, with a harmonic mean of 18.8."]}, "run_times": {"this_property": ["r²SCAN single point with band energies, 3 runs (3 atoms, 960 k-points): from 15 s (bands at 258 k-points) to 21 s (bands at 711 k-points) on 4 vCPUs (AMD EPYC), summing to 51 s.", "BoltzTraP2, band interpolation and Boltzmann transport, 2 runs (3 atoms, 3 bands): 6 s (258 irreducible k-points) and 7 s (711 irreducible k-points) on 4 vCPUs (AMD EPYC).", "Together these used 4.3 vCPU-minutes."]}}